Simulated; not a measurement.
{"formula": "VN", "space_group": "Fm-3m", "property": "sound speeds, the Debye temperature, and rough estimates of the thermal conductivity", "method": {"name": "Christoffel's equation for sound, starting from the crystal as relaxed in vdW-DF2", "program": "VASP 6.6.1", "run_in": "vdW-DF2", "by_quantity": ["Debye temperature, longitudinal speed of sound, transverse speed of sound: vdW-DF2, from the elastic constants"], "in_general": "The elastic constants, from strained cells in the ground state's own method, give the speeds and the Debye temperature. Cahill's model gives the conductivity of a glass, and Slack's formula a rough one for the crystal, with no scattering calculated and the anharmonicity guessed from Poisson's ratio. In our test on 51 measured crystals, with r²SCAN's elastic constants, Slack's was typically off by a factor of 2.6, either way. The ground state's own program gives the stresses. Our own scripts fit the elastic constants to them, and apply the published formulas.", "as_run": ["These figures are from a single magnetic domain's constants, so the speeds along each axis depend on which domain that is."]}, "structure": {"cell": {"a": 4.227}, "sites": [["V", "4a", 0, 0, 0], ["N", "4b", 0.5, 0.5, 0.5]], "relaxed_in": "vdW-DF2", "starting_structure": "a measured one from the Crystallography Open Database"}, "values": {"longitudinal_sound_speed_of_a_polycrystal_in_km/s": 8.21, "shear_sound_speed_of_a_polycrystal_in_km/s": 4.46, "Debye_mean_of_the_sound_speeds_in_km/s": 4.95, "highest_sound_speed_in_any_direction_in_km/s": 9.11, "lowest_sound_speed_in_any_direction_in_km/s": 3.67, "acoustic_impedance_of_a_polycrystal_in_MRayl": 46.9, "Debye_temperature_from_the_elastic_constants_in_K": 697, "least_lattice_thermal_conductivity_at_300_K_by_Cahill's_model_in_W/(m_K)": 1.54, "lattice_thermal_conductivity_at_300_K_by_Slack's_formula_in_W/(m_K)": null}, "notes_on_the_results": {"notes": ["Sound, from the elastic constants by VASP's vdW-DF2: in a polycrystal 8.21 km/s lengthwise and 4.46 in shear, from a bulk modulus of 233 GPa, a shear modulus of 114 GPa and a density of 5.71 g/cm³. Its acoustic impedance is 46.9 MRayl.", "The three waves' speeds in km/s are 8.53, 4.87 and 4.26 along a; 8.12, 4.26 and 4.26 along c. Over all directions they range from 3.67 to 9.11.", "Debye temperature: 697 K, from a mean speed of 4.95 km/s, which is over the single crystal's directions and weights the slowest waves most.", "Cahill's model gives 1.54 W/(m K) at 300 K for the conductivity that its lattice would have as a glass, which is roughly the least that it could have.", "In vdW-DF2 it is a metal, whose electrons carry and scatter heat, so Slack's estimate is left out.", "Its magnetic order has less symmetry than the crystal. These figures are from a single magnetic domain's constants, so the speeds along each axis depend on which domain that is."]}, "run_times": {"this_calculation": ["The learned potential PET-OMat, finite-difference Hessian to precondition DFT's relaxation, 5 runs (4 atoms): 1 s each on 4 vCPUs (AMD EPYC), summing to 5 s.", "VASP, vdW-DF2 relaxation in a fixed cell for the elastic constants, 5 runs (4 atoms, 10,625 k-points, spin-polarised, 1 step): 4.2 to 52 min each on 16 vCPUs (AMD EPYC), summing to 2.1 h.", "Together these used 33 vCPU-hours."]}}